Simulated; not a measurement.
{"formula": "TaON", "space_group": "P2_1/c", "property": "point defect", "of": {"defect": "interstitial Ta"}, "method": {"name": "r²SCAN supercell at one k-point, searched from several starting structures in PBEsol, relaxed in VASP, given its energies by single points in our DFT code, corrected for its size, and set against HSE06's band edges, with VASP's changes of energy in a larger supercell of 192 atoms", "program": "VASP 6.6.1 for the supercells' structures, with our DFT code for their energies, our DFT code for the band edges and the permittivity, and pydefect 0.10.1 for the correction", "known_error": "This sort of defect wasn't checked systematically, but donors' levels deeper than 0.1 eV were 0.4 eV from measured ones on average, and anion vacancies' 0.6 eV; formation energies were 0.5 eV off for Schottky and Frenkel pairs, nearly all in halides, and a like calculation of neutral oxygen vacancies was 0.8 eV off; those tests had no larger supercell. All those tests but the oxygen vacancies' had VASP's energies for the supercells, and not our DFT code's. The cells weren't relaxed again in our DFT code, which would usually change the energies only slightly. A capture's relaxation and emission peak are more sensitive to that."}, "notes": ["Charges from +5 to +1 were calculated, in a supercell of 96 atoms whose images lie 10.4 Å apart. There, at one mean-value k-point, away from Γ, VASP relaxed 21 defect structures with PBEsol, and then, with r²SCAN, the best at each charge that the defect held. A relaxation stops, often at its first step in the second functional, once it is predicted to gain under 4 meV more in the first or 8 meV in the second, and that gain is counted. One that runs out of steps may have up to 50 meV left. The size correction (after Kumagai and Oba) uses a static permittivity of 19 to 33 by axis.", "The remaining notes are on the crystal's structure and ground state.", "The gap in r²SCAN is typically 20 to 30% too narrow, by our tests."], "caution": "Some of these results are doubtful; see the notes after them.", "structure": {"cell": {"a": 4.972, "b": 5.035, "c": 5.186, "beta": 99.64}, "sites": [["Ta", "4e", 0.207, 0.0453, 0.2839], ["O", "4e", 0.4378, 0.1742, 0.653], ["N", "4e", 0.0557, 0.744, 0.5211]], "relaxed_in": "r²SCAN", "starting_structure": "a measured one from the Crystallography Open Database"}, "values": {"host_band_gap_eV": 3.12, "stable_charges": [5, 4, 3, 2, 1, 0], "further_charges_may_be_stable": true, "transition_levels": [{"charges": "+5/+4", "above_valence_band_eV": 1.26, "below_conduction_band_eV": 1.87}, {"charges": "+4/+3", "above_valence_band_eV": 1.6, "below_conduction_band_eV": 1.52}, {"charges": "+3/+2", "above_valence_band_eV": 2.14, "below_conduction_band_eV": 0.98}, {"charges": "+2/+1", "above_valence_band_eV": 2.24, "below_conduction_band_eV": 0.88}, {"charges": "+1/0", "above_valence_band_eV": null, "below_conduction_band_eV": null}], "formation_energy_with_fermi_level_at_valence_band_top_eV": {"+5": -4.99, "+4": -3.73, "+3": -2.13, "+2": 0.01, "+1": 2.25, "0": null}, "formation_energy_with_fermi_level_in_mid_gap_eV": 2.52, "growth_for_these_energies": {"favours_the_defect": "most", "chemical_potentials_from_elements_at_0_K_eV": {"Ta": -1.26}, "in_equilibrium_with": ["solid TaN from the Materials Project", "solid Ta₂O₅ (structure by analogy)"]}, "opposite_growth": {"chemical_potentials_from_elements_at_0_K_eV": {"Ta": -1.97}, "in_equilibrium_with": ["N₂ gas at 1000 K and 1 bar", "solid Ta₂O₅ (structure by analogy)"], "adds_to_formation_energy_eV": 0.71}, "unpaired_electrons": {"+5": 0, "+4": 1, "+3": 0, "+2": 1, "+1": 0}, "capture_of_a_carrier": {"charge_before": 3, "captures": "hole", "zero_phonon_line_eV": 1.6, "relaxation_energy_eV": 0.44, "mean_phonon_energy_meV": 67, "huang_rhys_factor": null, "classical_barrier_to_nonradiative_capture_eV": null, "emission_peak_if_radiative_eV": 1.16, "emission_width_at_300_K_eV": 0.44}}, "ground_state": {"method": "r²SCAN", "program": "our DFT code", "energy_above_hull_meV_per_atom": 0, "magnetic_order": "none"}, "notes_on_the_results": {"notes": ["Aligned by the mean electrostatic potential, HSE06's valence-band top lies 0.54 eV below r²SCAN's, and its conduction-band bottom 0.26 eV above r²SCAN's, whose gap is 2.33 eV with the supercell's settings. These values leave out spin–orbit coupling, which hardly changes the ground state's gap. Unless it is said below, a deep level stays put while those edges move, so its depth changes by that edge's shift.", "The formation energies and levels are from single points in our DFT code with r²SCAN, at the same k-point, on the structures that VASP relaxed: the perfect cell's and the defect's at charges of +5, +4, +3, +2 and +1. The elements' energies are our DFT code's too, as the chemical potentials are. The structures, the spins, the orbitals that decide which states count, the band masses, the changes in the larger supercell and the relaxation that follows a capture are VASP's. So are r²SCAN's own gap and band edges above.", "With r²SCAN, VASP also relaxed the states that are stable or nearly so in a larger supercell, of 192 atoms whose images lie 13.1 Å apart, and corrected them likewise. That changed their energies by +0.29 eV at +5, +0.15 eV at +4, +0.09 eV at +3, +0.04 eV at +2 and +0.03 eV at +1. The results include those changes, while the structures, the relaxation that follows a capture and any other state's energy are the first cell's. Counting from the valence-band top, the first cell alone gave (+5/+4) at 1.40 eV; (+4/+3) at 1.66 eV; (+3/+2) at 2.19 eV; (+2/+1) at 2.26 eV; (+1/0) not settled. A still larger cell might move (+5/+4) and the formation energy by up to as much again, either way.", "The level (+1/0) isn't settled: at a charge of 0, its electron might trap itself in so polar a crystal, and no distortion that would trap it was calculated. It isn't known whether the defect can turn negative.", "At a charge of +3, it has 4 O at 2.00 to 2.11 Å and 3 N at 2.01 to 2.38 Å. At a charge of +2, with one unpaired electron and 56% of the atoms' spin on two Ta, it has 3 N at 2.04 to 2.33 Å, 4 O at 2.05 to 2.16 Å and 1 Ta at 2.48 Å. At a charge of +4, with one unpaired electron and 67% of the atoms' spin on two Ta, it has 4 O at 1.96 to 2.07 Å and 3 N at 1.99 to 2.41 Å. At a charge of +1, it has 3 N at 2.04 to 2.29 Å and 4 O at 2.06 to 2.24 Å. At a charge of +5, it has 4 O at 1.93 to 2.04 Å and 2 N at 1.95 to 2.38 Å.", "From its element at 0 K, whatever else that would form, it costs 1.26 eV less.", "At a charge of +3 the defect can capture a hole from the valence-band top, which frees 1.60 eV. The atoms then move, by 1.5 amu^½ Å in mass-weighted distance, and give 0.44 eV to phonons, so the emission peaks at 1.16 eV. Of that relaxation, 0.19 eV is the correction for the cell's size, mostly for the ions' polarisation beyond it. The motion and its forces are only those within the cell. By the forces that set off that motion, the phonons' mean energy is 67 meV. That makes the band 0.40 eV wide at half its height in the cold, and 0.44 eV at 300 K. The classical barrier to capture and the Huang–Rhys factor are too sensitive to the small forces that were left on the initial structure to be given. Any error in HSE06's gap passes into these energies. Stiff modes rule the phonons' mean energy, so a Huang–Rhys factor made from it would be a lower bound. This isn't the light of a transition within Ta's own d or f shells, which wasn't calculated. In our tests in GaN, this method's emission peaks were 0.15 to 0.9 eV too low.", "Where Ta has a partly filled d or f shell, its levels are less sure, since r²SCAN misplaces such a shell. At a charge of +5 the correction for the cell's size is 2.4 eV. It takes the charge as a point, and hasn't been tested here at so high a charge, so what rests on that state is less sure than usual.", "These further numbers aren't settled. With a calculated band mass of 0.9 free-electron masses, a hydrogen-like model would bind the electron at a charge of 0 by roughly 0.02 eV.", "These numbers aren't settled, and are only for information. With the Fermi level at the valence-band top, the formation energy came out at 5.36 eV or less at a charge of 0. A bound isn't a run's energy, but that of the next charge with a weakly bound carrier added.", "N₂ and O₂ are taken as no richer than at 1000 K and 1 bar, and all else is at 0 K. With the Fermi level less than 1.00 eV above the valence-band top its energy is below zero, so it would form until it had pushed the Fermi level back.", "The size correction reaches 2.4 eV in the first supercell, so the energy at a charge of +5 and +4 is less sure. The charge +2 is stable by only 0.05 eV, which is within this method's error, so it may not be stable at all. Each charge's spin was chosen at a k-point that splits degenerate levels, and in PBEsol unless another came close there, so a higher one may be the true one. Only its likeliest places were calculated, so a lower one may have been missed. Only the nearest neighbours are listed, so longer bonds may be left out. In such a compound of Ta, HSE06's gap may be too wide as well as too narrow, and the levels' depths err with it. The edges' error also passes into the formation energies of charged states, and of those with a shallow or localised carrier.", "The remaining notes are on the crystal's structure and ground state.", "Only estimates put some other structures of this formula higher, so one may still be lower. They rest partly on a stored DFT result in ABINIT's r²SCAN, shifted by a fit to the scale of our DFT code's r²SCAN, and partly on a structure that a learned potential relaxed, and DFT didn't."]}, "run_times": {"this_property": ["Our DFT code, r²SCAN single point, 7 runs: from 8 s (12 atoms, 80 k-points) to 89 s (96 atoms, 1 k-point) on 4 vCPUs, summing to 5.3 min.", "Our DFT code, HSE06 single point with band energies (12 atoms, 80 k-points, bands at 5 k-points): 49 s on 16 vCPUs (AMD EPYC).", "Our DFT code, r²SCAN single point with band energies (12 atoms, 160 k-points, bands at 4 k-points): 14 s on 4 vCPUs (AMD EPYC).", "Our DFT code, r²SCAN DFPT Γ-point phonons, permittivity and Born charges with their ground state (12 atoms, 120 k-points, further k-points of its own for the field's response): 18 s on 16 vCPUs (AMD EPYC).", "pydefect, finite-size charge corrections, 33 runs: 2 to 3 s each on 4 vCPUs, summing to 82 s.", "Its runs, timed or not, include those on the perfect crystal, and any on an element, but not those behind its hull of competing phases."]}}